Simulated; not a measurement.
{"formula": "SeS", "space_group": "P2_12_12_1", "property": "orbital make-up of the electronic states", "method": {"name": "r²SCAN+rVV10, with Löwdin's projections of the states", "program": "our DFT code", "known_error": "In our tests on 61 crystals, our DFT code and VASP agreed within 0.05 eV on a centre and 1 point on a share nine times in ten, but another choice of orbitals often changes a share by 10 to 60% of itself, and typically moves a centre by 0.1 eV, or by 0.3 for an early metal's d and 0.7 for a metal's p."}, "notes": ["Our DFT code projects the states on free atoms' orbitals, made orthogonal by Löwdin's method, and our own script averages over energy, so counts and shares are approximate.", "A shell's centre is the mean energy of the middle 80% of its filled states, over all its element's atoms, and its marks are the means around their 10% and 90% points. Its count includes its share of the bonds, so a formally empty shell has one too.", "Energies are from the valence-band top, and states are counted down to −17 eV. A shell may have gaps between its marks, so its centre is a mean and needn't be a level. Weight in a distant band can pull a mark far out, and the centre too.", "The shares of the highest filled and the lowest empty state are means over any states that are degenerate with them. Those within 0.3 eV can differ, since a flatter band nearby can outweigh that state.", "The rest of the states lies in shells that aren't named, such as most elements' outer s, or in no orbital, as between the atoms.", "These states are calculated without spin–orbit coupling, which would split Se 4p.", "The remaining notes are on the crystal's structure and ground state.", "The gap in r²SCAN+rVV10 is typically 20 to 30% too narrow, by our tests."], "caution": "The crystal's structure or ground state is in some doubt; see the notes after the results.", "structure": {"cell": {"a": 7.356, "b": 6.777, "c": 8.402}, "sites": [["Se", "4a", -0.0025, 0.1759, 0.0736], ["Se", "4a", 0.3114, 0.7745, 0.1034], ["S", "4a", 0.2485, 0.5708, 0.3108], ["S", "4a", 0.2463, 0.0648, 0.2009]], "relaxed_in": "r²SCAN+rVV10", "starting_structure": "a calculated one from the Alexandria database"}, "values": {"filled_shells": {"Se 4p": {"electrons_per_atom": 3.9, "centre_eV": -3.45, "lower_mark_eV": -8.9, "upper_mark_eV": -0.8}, "S 3p": {"electrons_per_atom": 4.2, "centre_eV": -3.67, "lower_mark_eV": -8.4, "upper_mark_eV": -1.3}}, "shares_within_0.3_eV_of_the_valence_band_top_percent": {"Se 4p": 58, "S 3p": 39, "the rest": 3}, "shares_within_0.3_eV_of_the_conduction_band_bottom_percent": {"Se 4p": 48, "S 3p": 35, "the rest": 17}, "shares_of_the_highest_filled_state_percent": {"Se 4p": 54, "S 3p": 42, "the rest": 4}, "shares_of_the_lowest_empty_state_percent": {"Se 4p": 55, "S 3p": 27, "the rest": 18}}, "ground_state": {"method": "r²SCAN+rVV10", "program": "our DFT code", "energy_above_hull_meV_per_atom": 56, "magnetic_order": "none"}, "notes_on_the_results": {"notes": ["The remaining notes are on the crystal's structure and ground state.", "The crystal's relaxation moved far from the starting structure.", "Another structure of this formula, one built by analogy with a form of TeSe, in space group P1, lies 14 meV per atom below the crystal."]}, "run_times": {"this_property": ["Our DFT code, r²SCAN+rVV10 single point with density of states (16 atoms, 48 k-points, 448-point k-mesh for the density of states): 57 s on 16 vCPUs (AMD EPYC)."]}}